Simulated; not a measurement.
{"formula": "CsGaH4", "space_group": "P4_2/nmc", "property": "refractive index and optical absorption", "method": {"name": "r²SCAN by independent particles, moved to HSE06's gap, without excitons, local fields, phonons or spin–orbit coupling", "program": "dft", "known_error": "In our tests on 54 crystals with direct gaps over 1.2 eV, it missed the refractive index measured below the gap by 3% on average, while Abbe numbers were about a quarter too high, and absorption near the edge was often only half the measured."}, "notes": ["Coordinates of k are in the reciprocal axes of the conventional cell.", "The remaining notes are on the crystal's structure and ground state.", "The gap in r²SCAN is typically 20 to 30% too narrow, by our tests."], "structure": {"origin_choice": 2, "cell": {"a": 5.567, "c": 7.794}, "sites": [["Cs", "2a", 0.75, 0.25, 0.75], ["Ga", "2b", 0.75, 0.25, 0.25], ["H", "8g", 0.25, 0.5173, 0.6324]], "relaxed_in": "r²SCAN", "starting_structure": "a calculated one from the Materials Project"}, "values": {"refractive_index_at_long_wavelengths": 1.6, "electronic_permittivity": 2.56, "refractive_index_at_589_nm": 1.63, "birefringence_at_long_wavelengths": 0.001, "birefringence_at_589_nm": 0.001, "abbe_number": 33, "onset_of_direct_absorption_at_1_per_μm_eV": 5.96, "onset_above_band_gap_eV": 0.22, "onset_of_direct_absorption_at_10_per_μm_eV": 6.09, "direct_absorption_at_589_nm_per_μm": 0, "efficiency_of_an_ideal_solar_cell_0.5_μm_thick_by_direct_absorption_percent": 0.0}, "ground_state": {"method": "r²SCAN", "program": "dft", "energy_above_hull_meV_per_atom": 0, "magnetic_order": "none"}, "notes_on_the_results": {"notes": ["Every transition is moved up by 0.68 eV, which makes the least direct gap 5.75 eV, as in HSE06. That is also its band gap, to within 0.02 eV.", "The transition across r²SCAN's least direct gap, at a point near k = (0, 0, 0.3), is weak: its Kane energy 2|p|²/m is 0.02 eV, as a mean over polarisations (0.03 across c and 0.00 along c). That is summed over the 2 transitions within about 0.03 eV of the lowest. The first transition at that point whose mean Kane energy is 1 eV or more lies 0.26 eV higher.", "The polarisations' onsets lie close together: their spread, from where one reaches 1 per μm to where all do, is 0.01 eV.", "Up to 13 eV, the mean ε₂, smoothed by 0.1 eV, has peaks of 3.5 at 7.2 eV and 3.7 at 8.6 eV.", "The onsets share the error of HSE06's gap. In our tests on crystals other than halides to which it gave 4 to 6 eV, HSE06 missed 14 measured band gaps by 0.4 eV on average, nearly always too narrow, and 28 edges of absorption by as much, either way."]}, "run_times": {"this_property": ["HSE06 single point with band energies (12 atoms, 32 k-points, bands at 3 k-points): 13 s on 16 vCPUs (Intel Xeon).", "r²SCAN single point with independent-particle optics (12 atoms, 64 k-points, 73 bands, k·p interpolation between the k-points): 69 s on 4 vCPUs (Intel Xeon).", "r²SCAN single point with independent-particle optics (12 atoms, 64 k-points, 1 k-point for the optics, 28 empty bands): 12 s on 4 vCPUs (Intel Xeon).", "Together these used 8.9 vCPU-minutes."]}}